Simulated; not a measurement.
{"title": "The residual resistivity of Mo3Al (A15) with Mo on sites of Al, 6.2 for each 100 of all its sites, which is 25% of its Al sites", "composition, at.%": {"Al": 18.8, "Mo": 81.2}, "the perfect crystal": "Mo3Al (A15), Pm-3n (223)", "series": ["The residual resistivity of Mo3Al (A15) with Mo on sites of Al", "The residual resistivity of Mo3Al (A15) with defects, about 6 for each 100 of all the crystal's sites", "The residual resistivity of aluminides with the other element on sites of Al, about 6 for each 100 of all the crystal's sites"], "method": "The Kubo–Greenwood formula, summed by our own script on the levels and velocities of plane-wave PAW DFT in VASP 6.6.1, in r²SCAN, PBEsol and LDA, all on structures that PBEsol relaxed at 400 eV on 2×2×2 k-points. Each method has one self-consistent run on each cell, on 8 other inequivalent k-points, at 400 eV, with a Gaussian smearing of 0.1 eV and the PBE PAW datasets Al and Mo. The runs have no spin, and no moments were tried. A periodic cell conducts perfectly by itself, so each one's conductivity, as a mean over directions, was summed with an added scattering rate η of 0.1 to 0.5 eV (a Lorentzian's half width), and fitted to 1/(ρ + aη) + cη. The result is the cells' mean ρ, and the extrapolation is our own. The atoms are at rest, so it leaves out phonons, as well as grain boundaries, surfaces, spin–orbit coupling and localisation beyond the cell.", "structures found by": "Three supercells of different shapes each had 48 Al and 144 Mo sites. In each, 12 random Al atoms were replaced by Mo. Each cell was shaken and relaxed on the learned potential PET-MAD, and PBEsol then relaxed its atoms and its cell. The disorder is frozen in, and wasn't annealed. We didn't calculate whether the crystal would hold so much, or would hold it in this form, so a real film may instead have other defects, clusters or a second phase.", "our tests": "We compared about 680 of our results with about 3 defects for each 100 sites, in PBEsol, with the dilute limit by another method and program, which they needn't match exactly. In hosts with ample carriers, about 530 defects with no spin gave a median of 0.99 times that limit, with four fifths between 0.78 and 1.22 times, and all between 0.3 and 2.5. Another 70 weak scatterers, whose limit is under 5 µΩ·cm, gave 0.8 to 2.3 times, and 34 that were run with spin 0.2 to 1.9. In semimetals and other hosts with few carriers, 46 gave 0.1 to 3.3 times. That leaves out the cases that we call unresolved and ten whose guests lay in another place, and no larger amount was compared. The functionals share these errors, so their spread is no bound on them.", "lab check": "This method narrowly passed its lab check on crystals. r²SCAN (or PBEsol, for three with moments) was off by a factor of 1.32 on average, where our limit for passing is 1.35, against the measured residual resistivities of 21 crystals with 2 to 26% of vacancies or solutes. It gave 0.6 to 1.3 times the measured value, but 3.5 times for one nitride whose perfect crystal is unstable. It put in the right order all ten pairs that differ only in amount, and whose measured values differ by over 20%. None had interstitials or exchanged atoms, and none was of NiAl, TiN, Ru, Mo, Rh or Ir.", "results": {"r²SCAN": {"the residual resistivity, in µΩ·cm": 91.1, "the same from each cell alone, µΩ·cm": [93.9, 91.7, 87.7], "the same from η of 0.2 to 0.6 eV, µΩ·cm": 92.9, "the same for the perfect crystal, which should give zero, µΩ·cm": 5.1, "states at the Fermi level, per eV and atom": 0.52, "the perfect crystal's states there": 0.4}, "PBEsol": {"the residual resistivity, in µΩ·cm": 90.9, "the same from each cell alone, µΩ·cm": [92.9, 90.9, 89.0], "the same from η of 0.2 to 0.6 eV, µΩ·cm": 92.9, "the same for the perfect crystal, which should give zero, µΩ·cm": 6.0, "states at the Fermi level, per eV and atom": 0.55, "the perfect crystal's states there": 0.4}, "LDA": {"the residual resistivity, in µΩ·cm": 90.7, "the same from each cell alone, µΩ·cm": [92.6, 90.4, 89.0], "the same from η of 0.2 to 0.6 eV, µΩ·cm": 92.7, "the same for the perfect crystal, which should give zero, µΩ·cm": 6.0, "states at the Fermi level, per eV and atom": 0.55, "the perfect crystal's states there": 0.4}}, "the methods' range, as % of their mean": 0, "the resistivity over the number of defects for each 100 of all the sites, µΩ·cm": {"r²SCAN": 15, "PBEsol": 15, "LDA": 15}, "the relaxed cells, in PBEsol": {"density, g/cm³": 9.2, "the perfect crystal's density, g/cm³": 8.84, "swelling over the perfect crystal with as many sites, % by volume (unsure by 0.5 points or more)": 1.3, "the largest principal strain of any cell against the perfect crystal, at equal volumes, % (unsure by up to 2 points)": 0.1, "rms move of the atoms from their sites, Å": 0.02, "shortest and typical distance from an atom of the first element to the nearest of the second, Å": {"Al–Al": [4.22, 4.24], "Al–Mo": [2.72, 2.74], "Mo–Mo": [2.43, 2.46]}}, "the first cell": {"vectors, Å": [[-0.001, -9.865, -9.865], [-0.001, -9.862, 9.862], [-14.775, -0.001, 0.0]], "atoms, Å": [["Al", -9.85, -14.78, 0.0], ["Al", -7.39, -12.33, 2.45], ["Al", -9.84, -9.86, -4.92], ["Al", -7.39, -7.42, -2.47], ["Al", -9.85, -9.87, -0.01], ["Al", -7.39, -7.4, 2.45], ["Al", -9.85, -9.87, 4.92], ["Al", -9.86, -4.94, -4.94], ["Al", -9.86, -4.95, 0.0], ["Al", -7.4, -12.33, -7.38], ["Al", -9.86, -14.79, -4.93], ["Al", -7.4, -12.31, -2.46], ["Al", -7.39, -7.39, -7.38], ["Al", -4.93, -14.78, 0.02], ["Al", -2.47, -12.34, 2.48], ["Al", -4.94, -9.85, -4.92], ["Al", -2.46, -7.38, -2.48], ["Al", -4.94, -9.88, 0.0], ["Al", -4.92, -9.89, 4.92], ["Al", -2.44, -7.41, 7.41], ["Al", -4.92, -14.8, 4.91], ["Al", -2.44, -12.33, 7.37], ["Al", -2.47, -17.23, 2.46], ["Al", -14.77, -14.8, 0.02], ["Al", -12.31, -12.34, 2.47], ["Al", -12.31, -7.39, -2.48], ["Al", -14.77, -9.87, 0.01], ["Al", 0.0, -9.89, 4.94], ["Al", -12.33, -17.26, -2.45], ["Al", -14.78, -14.78, 4.93], ["Al", -12.33, -12.33, 7.39], ["Al", -14.76, -4.93, -0.02], ["Al", -12.3, -12.32, -7.4], ["Al", -12.3, -12.33, -2.46], ["Al", -14.77, -9.86, 9.85], ["Al", -12.31, -17.25, 2.47], ["Mo", -8.62, -14.79, 2.47], ["Mo", -6.17, -14.79, 2.47], ["Mo", -9.85, -12.33, 1.23], ["Mo", -9.84, -12.33, 3.69], ["Mo", -7.39, -11.09, 0.0], ["Mo", -7.4, -13.55, 0.0], ["Mo", -8.62, -9.86, -2.46], ["Mo", -6.16, -9.87, -2.46], ["Mo", -9.86, -7.4, -3.7], ["Mo", -9.87, -7.41, -1.24], ["Mo", -7.4, -6.17, -4.93], ["Mo", -7.39, -8.62, -4.93], ["Mo", -8.63, -9.86, 2.45], ["Mo", -6.15, -9.86, 2.46], ["Mo", -9.84, -7.41, 1.22], ["Mo", -9.83, -7.41, 3.7], ["Mo", -7.4, -6.17, -0.02], ["Mo", -7.38, -8.64, -0.02], ["Mo", -7.39, -17.24, -2.47], ["Mo", -8.61, -9.87, 7.38], ["Mo", -6.17, -9.87, 7.39], ["Mo", -9.87, -7.41, 6.17], ["Mo", -9.87, -17.25, -1.23], ["Mo", -7.41, -6.17, 4.93], ["Mo", -7.39, -8.64, 4.93], ["Mo", -7.38, -2.49, -2.47], ["Mo", -8.62, -4.95, -2.47], ["Mo", -6.16, -4.95, -2.49], ["Mo", -9.87, -12.33, 6.16], ["Mo", -9.87, -2.48, -1.24], ["Mo", -7.39, -11.11, 4.91], ["Mo", -7.4, -13.56, 4.92], ["Mo", -8.62, -4.95, 2.47], ["Mo", -6.14, -4.94, 2.47], ["Mo", -9.85, -2.47, 1.23], ["Mo", -9.85, -12.31, -6.17], ["Mo", -7.39, -1.22, 0.0], ["Mo", -7.41, -3.7, 0.0], ["Mo", -8.63, -14.78, -2.47], ["Mo", -6.17, -14.77, -2.45], ["Mo", -9.86, -12.32, -3.69], ["Mo", -9.86, -12.33, -1.23], ["Mo", -7.39, -11.09, -4.92], ["Mo", -7.41, -13.57, -4.92], ["Mo", -9.87, -9.87, -9.86], ["Mo", -8.62, -9.86, -7.39], ["Mo", -6.16, -9.86, -7.39], ["Mo", -9.85, -17.25, 1.23], ["Mo", -9.85, -7.4, -6.16], ["Mo", -7.4, -16.03, 0.01], ["Mo", -7.39, -18.5, 0.02], ["Mo", -3.7, -14.79, 2.47], ["Mo", -1.23, -14.79, 2.47], ["Mo", -4.92, -12.33, 1.23], ["Mo", -4.94, -12.34, 3.69], ["Mo", -2.47, -11.1, 0.03], ["Mo", -2.46, -13.56, 0.02], ["Mo", -3.69, -9.86, -2.47], ["Mo", -1.23, -9.84, -2.45], ["Mo", -4.92, -7.39, -3.7], ["Mo", -4.92, -7.41, -1.24], ["Mo", -2.45, -6.16, -4.94], ["Mo", -2.47, -8.63, -4.93], ["Mo", -2.48, -7.42, 2.47], ["Mo", -3.7, -9.89, 2.46], ["Mo", -1.23, -9.88, 2.46], ["Mo", -4.94, -7.42, 1.23], ["Mo", -4.96, -7.41, 3.7], ["Mo", -2.45, -6.17, -0.01], ["Mo", -2.48, -8.64, -0.02], ["Mo", -3.7, -9.86, 7.39], ["Mo", -1.23, -9.87, 7.4], ["Mo", -4.92, -7.42, 6.17], ["Mo", -4.92, -17.24, -1.23], ["Mo", -2.46, -6.16, 4.94], ["Mo", -2.46, -8.63, 4.93], ["Mo", -3.7, -4.93, -2.5], ["Mo", -1.22, -4.93, -2.47], ["Mo", -4.92, -12.34, 6.16], ["Mo", -4.9, -2.48, -1.23], ["Mo", -2.46, -11.1, 4.91], ["Mo", -2.46, -13.56, 4.92], ["Mo", -4.93, -4.95, -0.01], ["Mo", -2.46, -2.45, 2.45], ["Mo", -3.69, -4.94, 2.47], ["Mo", -1.24, -4.95, 2.45], ["Mo", -4.94, -2.47, 1.22], ["Mo", -4.94, -12.31, -6.17], ["Mo", -2.45, -1.23, -0.02], ["Mo", -2.45, -3.71, -0.02], ["Mo", -4.94, -14.8, -4.92], ["Mo", -2.46, -12.33, -2.45], ["Mo", -3.69, -14.81, -2.45], ["Mo", -1.23, -14.8, -2.45], ["Mo", -4.93, -12.32, -3.7], ["Mo", -4.93, -12.33, -1.23], ["Mo", -2.48, -11.11, -4.93], ["Mo", -2.46, -13.56, -4.93], ["Mo", -4.9, -19.71, 0.0], ["Mo", -3.69, -9.84, -7.38], ["Mo", -1.23, -9.83, -7.42], ["Mo", -4.94, -17.24, 1.23], ["Mo", -4.93, -7.39, -6.16], ["Mo", -2.47, -16.02, 0.0], ["Mo", -2.45, -18.49, 0.01], ["Mo", -13.54, -14.79, 2.46], ["Mo", -11.08, -14.79, 2.47], ["Mo", -0.01, -12.34, 1.23], ["Mo", -14.77, -12.34, 3.7], ["Mo", -12.3, -11.1, 0.02], ["Mo", -12.31, -13.56, 0.01], ["Mo", -0.01, -9.84, -4.94], ["Mo", -13.55, -9.87, -2.45], ["Mo", -11.08, -9.86, -2.48], ["Mo", -14.77, -7.38, -3.71], ["Mo", -14.76, -7.41, -1.24], ["Mo", -12.33, -6.16, -4.93], ["Mo", -12.3, -8.63, -4.93], ["Mo", -12.29, -7.4, 2.47], ["Mo", -13.54, -9.88, 2.46], ["Mo", -11.08, -9.88, 2.46], ["Mo", -14.76, -7.41, 1.24], ["Mo", -14.77, -7.42, 3.68], ["Mo", -12.3, -6.18, -0.02], ["Mo", -12.3, -8.63, -0.01], ["Mo", -13.55, -9.87, 7.41], ["Mo", -11.08, -9.87, 7.39], ["Mo", -14.76, -7.42, 6.16], ["Mo", -14.77, -17.25, -1.23], ["Mo", -12.3, -6.18, 4.94], ["Mo", -12.32, -8.64, 4.94], ["Mo", -13.54, -4.93, -2.47], ["Mo", -11.08, -4.93, -2.48], ["Mo", -14.77, -12.33, 6.16], ["Mo", -14.77, -2.47, -1.24], ["Mo", -12.32, -11.1, 4.91], ["Mo", -12.32, -13.56, 4.92], ["Mo", -13.54, -4.93, 2.45], ["Mo", -11.08, -4.93, 2.47], ["Mo", -14.76, -2.46, 1.24], ["Mo", -14.76, -12.32, -6.15], ["Mo", -12.32, -1.23, 0.0], ["Mo", -12.3, -3.7, 0.0], ["Mo", -14.76, -4.95, 4.93], ["Mo", -13.55, -14.79, -2.45], ["Mo", -11.09, -14.8, -2.47], ["Mo", -14.76, -12.33, -3.71], ["Mo", -14.77, -12.33, -1.23], ["Mo", -12.31, -11.09, -4.93], ["Mo", -12.3, -13.56, -4.94], ["Mo", -13.54, -9.86, -7.42], ["Mo", -11.08, -9.86, -7.38], ["Mo", -14.77, -17.25, 1.24], ["Mo", -14.77, -7.38, -6.16], ["Mo", -12.3, -16.02, 0.01], ["Mo", -12.32, -18.49, 0.0]]}, "run_times": ["relaxations with the learned potential PET-MAD, and not DFT, 4 runs (192 atoms): 22 to 33 s each on 4 vCPUs (AMD EPYC, Intel Xeon).", "PBEsol relaxation, in VASP, 4 runs (192 atoms): 812 to 1,563 s each on 32 vCPUs (AMD EPYC, Intel Xeon).", "r²SCAN single point with optical matrix elements, in VASP, 6 runs (192 atoms): 1,149 to 3,055 s each on 32 vCPUs (AMD EPYC, Intel Xeon).", "PBEsol single point with optical matrix elements, in VASP, 6 runs (192 atoms): 1,042 to 1,754 s each on 32 vCPUs (AMD EPYC, Intel Xeon).", "LDA single point with optical matrix elements, in VASP, 6 runs (192 atoms): 914 to 2,377 s each on 32 vCPUs (AMD EPYC, Intel Xeon)."]}